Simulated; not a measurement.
{"formula": "Ge12Si17P3", "space_group": "P1", "property": "relaxed structure and formation energy", "method": {"name": "r²SCAN", "program": "dft", "known_error": "On alloys and other crystals with few anions or none in our tests, it missed measured formation enthalpies by 0.05 eV per atom and volumes by 1.5% on average. Its competing phases and elements may have used any of our builds. Put on one zero, their energies agreed within 0.13 meV per atom in nine of ten, but about one magnetic run in fifty ended in another state."}, "notes": ["A learned potential took the relaxation's first steps, and DFT finished it. No distortion of lower symmetry was looked for, except any that an order of spins or orbitals brings, so the crystal may be unstable against one.", "The hull is built from a list of measured and predicted phases of these elements, in the same method. Most of those were relaxed by a learned potential and then loosely by DFT, which in a few left the potential's cell as it was.", "The states at the Fermi level are averaged over about 0.1 eV.", "A label such as Ge1 counts that element's sites, in the structure's order.", "Our list of phases has no other structure of this formula, so none was compared."], "values": {"formation_energy_eV_per_atom": 0.047, "energy_above_hull_meV_per_atom": 81, "cohesive_energy_eV_per_atom": 4.21, "band_gap_eV": 0.0, "states_at_fermi_level_per_eV_per_atom": 0.18, "unenhanced_sommerfeld_coefficient_mJ_per_K2_per_mol_of_atoms": 0.44, "density_g_per_cm3": 3.58, "volume_Å3_per_atom": 20.92, "magnetic_order": "none", "dimensions_of_bonding": 3, "is_polar": true, "nearest_neighbours_Å": {"Si–P": 2.21, "Ge–P": 2.32, "Si–Si": 2.33, "Ge–Si": 2.37}, "neighbours": {"Ge1": "1 P at 2.33 Å, 1 Si at 2.41 Å and 2 Ge at 2.42 and 2.45 Å", "Ge2": "4 Si (1 at 2.39 and 3 at 2.40 Å) [tetrahedron, angles 105 to 114°]", "Ge3, Ge8 and Ge9": "2 Si at 2.38 to 2.43 Å and 2 Ge at 2.42 to 2.45 Å", "Ge4": "1 P at 2.33 Å and 3 Si (1 at 2.37 and 2 at 2.41 Å) [GePSi₃ tetrahedron]", "Ge5, Ge7 and Ge12": "3 Si at 2.38 to 2.43 Å and 1 Ge at 2.45 to 2.48 Å", "Ge6": "1 P at 2.40 Å and 3 Ge (1 at 2.42, 1 at 2.43 and 1 at 2.44 Å)", "Ge10": "1 Si at 2.38 Å and 3 Ge (1 at 2.44 and 2 at 2.45 Å)", "Ge11": "1 P at 2.32 Å, 2 Si at 2.39 and 2.40 Å and 1 Ge at 2.42 Å", "Si1, Si15 and Si17": "1 P at 2.24 to 2.31 Å, 2 Si at 2.33 to 2.39 Å and 1 Ge at 2.39 to 2.41 Å", "Si2, Si3, Si7 and Si16": "1 Si at 2.33 to 2.36 Å and 3 Ge at 2.37 to 2.43 Å", "Si4, Si9 and Si11": "3 Si at 2.33 to 2.37 Å and 1 Ge at 2.39 to 2.43 Å", "Si5": "3 Si (1 at 2.36, 1 at 2.39 and 1 at 2.41 Å) and 1 Ge at 2.40 Å", "Si6": "1 P at 2.33 Å and 3 Si (1 at 2.36, 1 at 2.37 and 1 at 2.39 Å)", "Si8": "2 P at 2.21 and 2.33 Å, 1 Si at 2.36 Å and 1 Ge at 2.43 Å", "Si10, Si12 and Si14": "2 Si at 2.35 to 2.39 Å and 2 Ge at 2.39 to 2.42 Å", "Si13": "4 Si (2 at 2.36, 1 at 2.39 and 1 at 2.41 Å) [tetrahedron, angles 105 to 114°]", "P1": "2 Si at 2.21 and 2.24 Å and 1 Ge at 2.33 Å", "P2": "3 Si (1 at 2.31 and 2 at 2.33 Å) and 1 Ge at 2.40 Å [PSi₃Ge tetrahedron, angles 105 to 113°]", "P3": "1 Si at 2.25 Å and 2 Ge at 2.32 and 2.33 Å"}, "lowest_mixture_of_other_formulas": [{"formula": "Si", "share_of_atoms": 0.438}, {"formula": "Ge", "share_of_atoms": 0.375}, {"formula": "SiP", "space_group": "Cmc2_1", "share_of_atoms": 0.188, "formation_energy_eV_per_atom": -0.182, "structure_is_from": "the Materials Project"}], "energy_above_that_mixture_meV_per_atom": 81}, "structure": {"cell": {"a": 6.677, "b": 10.267, "c": 10.461, "alpha": 80.37, "beta": 71.54, "gamma": 83.87}, "sites": [["Ge", "1a", 0, 0, 0], ["Ge", "1a", 0.0014, 0.3789, 0.87], ["Ge", "1a", 0.1074, 0.9594, 0.7661], ["Ge", "1a", 0.1162, 0.0885, 0.3986], ["Ge", "1a", 0.125, 0.4622, 0.2582], ["Ge", "1a", 0.492, 0.9418, 0.6915], ["Ge", "1a", 0.4948, 0.3236, 0.5537], ["Ge", "1a", 0.4957, 0.1992, 0.9398], ["Ge", "1a", 0.6121, 0.0132, 0.0845], ["Ge", "1a", 0.6225, 0.1507, 0.7051], ["Ge", "1a", 0.6245, 0.8972, 0.458], ["Ge", "1a", 0.9932, 0.5173, 0.4938], ["Si", "1a", 0.1183, 0.7228, 0.5127], ["Si", "1a", 0.1187, 0.2065, 0.0207], ["Si", "1a", 0.1183, 0.3408, 0.637], ["Si", "1a", 0.1242, 0.5844, 0.8852], ["Si", "1a", 0.4947, 0.6991, 0.4272], ["Si", "1a", 0.4989, 0.5706, 0.804], ["Si", "1a", 0.4964, 0.0693, 0.3141], ["Si", "1a", 0.4992, 0.8097, 0.0472], ["Si", "1a", 0.5058, 0.4466, 0.1801], ["Si", "1a", 0.6143, 0.5303, 0.573], ["Si", "1a", 0.6217, 0.273, 0.3213], ["Si", "1a", 0.6231, 0.405, 0.9513], ["Si", "1a", 0.6265, 0.6491, 0.1967], ["Si", "1a", 0.9934, 0.2558, 0.2458], ["Si", "1a", 0.9991, 0.7521, 0.7432], ["Si", "1a", 0.9981, 0.1404, 0.6242], ["Si", "1a", 1.003, 0.6322, 0.1079], ["P", "1a", 0.1505, 0.8176, 0.1094], ["P", "1a", 0.6333, 0.7643, 0.8237], ["P", "1a", 0.9909, 0.8894, 0.3863]], "relaxed_in": "r²SCAN", "before_relaxation": {"source": "a calculated one from the Open Quantum Materials Database", "space_group": "P1", "cell": {"a": 6.725, "b": 10.327, "c": 10.54, "alpha": 80.66, "beta": 71.57, "gamma": 83.86}, "sites": [["Ge", "1a", 0, 0, 0], ["Ge", "1a", 0, 0.3791, 0.8721], ["Ge", "1a", 0.1072, 0.9575, 0.7662], ["Ge", "1a", 0.1168, 0.0855, 0.3986], ["Ge", "1a", 0.1228, 0.461, 0.2605], ["Ge", "1a", 0.4929, 0.9389, 0.6928], ["Ge", "1a", 0.4945, 0.3222, 0.5544], ["Ge", "1a", 0.4948, 0.1995, 0.9403], ["Ge", "1a", 0.6112, 0.0124, 0.0849], ["Ge", "1a", 0.6239, 0.1492, 0.7053], ["Ge", "1a", 0.6248, 0.8943, 0.4585], ["Ge", "1a", 0.9906, 0.5144, 0.4977], ["Si", "1a", 0.1172, 0.7191, 0.5179], ["Si", "1a", 0.1177, 0.2067, 0.0217], ["Si", "1a", 0.1179, 0.3382, 0.6394], ["Si", "1a", 0.1227, 0.5845, 0.8898], ["Si", "1a", 0.4921, 0.6958, 0.4303], ["Si", "1a", 0.496, 0.5695, 0.8073], ["Si", "1a", 0.4975, 0.0674, 0.3147], ["Si", "1a", 0.4969, 0.8075, 0.0498], ["Si", "1a", 0.5045, 0.4455, 0.1819], ["Si", "1a", 0.6114, 0.5291, 0.5767], ["Si", "1a", 0.6212, 0.2717, 0.3214], ["Si", "1a", 0.6214, 0.4053, 0.9535], ["Si", "1a", 0.6236, 0.6478, 0.1996], ["Si", "1a", 0.9921, 0.2539, 0.2467], ["Si", "1a", 0.9974, 0.7492, 0.7471], ["Si", "1a", 0.9994, 0.1384, 0.6243], ["Si", "1a", 0.9998, 0.6329, 0.1118], ["P", "1a", 0.1471, 0.819, 0.1145], ["P", "1a", 0.6322, 0.762, 0.8269], ["P", "1a", 0.993, 0.8836, 0.3886]]}}, "notes_on_the_results": {"notes": ["The formation energy is relative to diamond Ge, diamond Si and black P (measured enthalpies usually start from red P or else from white P, which lies higher).", "No moments survive from a start with parallel spins."]}, "run_times": {"relaxation_and_ground_state": ["The learned potential PET-MAD, first guess at the structure, which DFT may not use (32 atoms): 24 s on 4 vCPUs (AMD EPYC).", "r²SCAN single point, 5 runs (32 atoms): from 17 s (18 k-points, spin-polarised) to 3.1 min (168 k-points, spin-polarised) on 16 vCPUs (AMD EPYC), summing to 5.7 min.", "r²SCAN relaxation (32 atoms, 72 k-points, 6 steps): 83 s on 16 vCPUs (AMD EPYC).", "r²SCAN single point with band energies (32 atoms, 72 k-points, bands at 229 k-points): 2.5 min on 16 vCPUs (AMD EPYC).", "Together these used 2.6 vCPU-hours."]}}